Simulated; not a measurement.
{"formula": "Ba7Sn3O2", "space_group": "Cmmm", "property": "Mössbauer parameters", "of": {"nucleus": "119Sn"}, "method": {"name": "r²SCAN", "program": "dft", "known_error": "In our tests its isomer shifts missed 27 measured ones by 0.12 mm/s on average, and its splittings were typically a quarter off, and too large for tin(II)."}, "notes": ["The parameters are for atoms at rest. Velocities are for the γ ray of 23.87 keV. The splitting has the sign of eQVzz, for the excited level's tabulated quadrupole moment Q of −132 mb (Stone, IAEA, INDC(NDS)-0833, 2021). A site's number counts its element's sites in the structure's order.", "The hyperfine field rests on the calculated magnetic order, leaves out its orbital and dipolar parts, and isn't given as a value. At Sb in Pd₂MnSb it was 15% too large (Phys. Rev. C 13, OSTI 7362589).", "The isomer shift is against CaSnO₃ or SnO₂, from the density at the nucleus by a straight line that is fitted to the measured shifts of 27 sites. How well it ranks similar crystals hasn't been tested.", "Spin–orbit coupling is left out, which can move the gradients at and beside Sn. In our tests it moved some heavy elements' by next to nothing, and Bi's in Bi₂Se₃ by over half.", "The gradients are those of the magnetic state, whose order, uneven filling of the orbitals or slight distortion can give a site a gradient or an asymmetry that the structure's symmetry forbids."], "caution": "The crystal's structure or ground state is in some doubt; see the notes after the results.", "values": {"sites": {"Sn1": {"isomer_shift_mm_per_s": 1.87, "quadrupole_splitting_mm_per_s": 0.3, "Vzz_1e21_V_per_m2": -3.54, "asymmetry": 0.44, "Vzz_axis": "along c", "contact_hyperfine_field_T": null}, "Sn2": {"isomer_shift_mm_per_s": 2.09, "quadrupole_splitting_mm_per_s": 1.46, "Vzz_1e21_V_per_m2": -16.2, "asymmetry": 0.73, "Vzz_axis": "along c", "contact_hyperfine_field_T": null}}, "mean_isomer_shift_mm_per_s": 2.01}, "structure": {"cell": {"a": 5.536, "b": 27.269, "c": 5.331}, "sites": [["Ba", "2a", 0, 0, 0], ["Ba", "4i", 0, 0.204, 0], ["Ba", "4i", 0, 0.3989, 0], ["Ba", "4j", 0, 0.0998, 0.5], ["Sn", "2c", 0.5, 0, 0.5], ["Sn", "4j", 0, 0.3065, 0.5], ["O", "4i", 0, 0.1015, 0]], "relaxed_in": "r²SCAN", "starting_structure": "a calculated one from the Alexandria database"}, "ground_state": {"method": "r²SCAN", "program": "dft", "energy_above_hull_meV_per_atom": 88, "magnetic_order": "antiferromagnetic"}, "notes_on_the_results": {"notes": ["At Sn1, a coarser mesh of k-points changes the quadrupole splitting by 0.02 mm/s.", "At Sn1 the calculation gives a contact hyperfine field of zero.", "At Sn2 the calculation gives a contact hyperfine field of size 5.3 T.", "By Löwdin's projections, Sn1's valence shell holds 1.40 s and 3.15 p electrons, of which the p orbital along the axis of Vzz holds 1.08 electrons, and the two across it 1.04 each on average; Sn2's valence shell holds 1.45 s and 2.95 p electrons, of which the p orbital along the axis of Vzz holds 1.12 electrons, and the two across it 0.92 each on average. These counts move charge from anions to cations, so they compare only between sites with like neighbours, and to about 0.03 electron. In our tests such counts followed large changes of a gradient, but not always those of about 10%. In a few test crystals an s electron was worth about +3.6 mm/s of shift, and a p electron −0.4.", "The remaining notes are on the crystal's structure and ground state.", "DFT often gives a metal weak moments that the real one lacks, so this one's may not be real."]}, "run_times": {"this_property": ["r²SCAN single point with electric field gradients, 2 runs (24 atoms, spin-polarised): 61 s (135 k-points) and 1.8 min (240 k-points) on 16 vCPUs (AMD EPYC).", "r²SCAN single point (24 atoms, 135 k-points, spin-polarised): 81 s on 16 vCPUs (AMD EPYC).", "Together these used 67 vCPU-minutes."]}}